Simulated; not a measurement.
{"formula": "CoNi", "space_group": "C2", "property": "electric field gradients and quadrupole couplings", "method": {"name": "r²SCAN", "program": "our DFT code", "known_error": "In our tests on 74 crystals, none a known magnet or with a U, 83 quadrupole couplings lay typically 10% from the measured ones, but small ones can be far off, and in four salts with nearly degenerate d orbitals Fe's Mössbauer splittings were mostly 1.6 to 3 times too large."}, "notes": ["The gradients are for atoms at rest. Vzz is the tensor's principal value of largest size. A coupling is the size of eQVzz/h, for the isotope's tabulated quadrupole moment Q (Stone, IAEA, INDC(NDS)-0833, 2021). A site's number counts its element's sites in the structure's order.", "The gradients are those of the magnetic state, whose order, uneven filling of the orbitals or slight distortion can give a site a gradient or an asymmetry that the structure's symmetry forbids. Where it makes a site's atoms differ, the largest is given. An NQR line leaves out the hyperfine field of that order, which would split it.", "The remaining notes are on the crystal's structure and ground state.", "r²SCAN puts the magnetic metals Cr, Fe and Co too low in energy beside many of their compounds, so one that has been made can seem unstable, most of all where that element is among its competing phases.", "r²SCAN can give a metal moments that are too large, or that the real one lacks, and can choose the wrong order."], "caution": "Some of these results are doubtful; see the notes after them.", "values": {"sites": {"Co1": {"Vzz_1e21_V_per_m2": -2.02, "asymmetry": 0.92, "Vzz_axis": "at 36° to its shortest bond (to Co)", "isotope": "59Co", "quadrupole_coupling_size_MHz": 20.5, "highest_NQR_line_MHz": 3.98}, "Co2": {"Vzz_1e21_V_per_m2": 1.53, "asymmetry": 0.76, "Vzz_axis": "at 24° to its shortest bond (to Ni)", "isotope": "59Co", "quadrupole_coupling_size_MHz": 15.5, "highest_NQR_line_MHz": 3.12}, "Ni1": {"Vzz_1e21_V_per_m2": 1.01, "asymmetry": 0.37, "isotope": "61Ni", "quadrupole_coupling_size_MHz": 3.97, "highest_NQR_line_MHz": 2.03}, "Ni2": {"Vzz_1e21_V_per_m2": -1.02, "asymmetry": 0.22, "isotope": "61Ni", "quadrupole_coupling_size_MHz": 4.0, "highest_NQR_line_MHz": 2.02}}}, "structure": {"cell": {"a": 7.398, "b": 4.285, "c": 4.716, "beta": 121.81}, "sites": [["Co", "2a", 0, 0, 0], ["Co", "4c", 0.1662, 0.6688, 0.4975], ["Ni", "2b", 0, 0.1699, 0.5], ["Ni", "4c", 0.1677, 0.5002, 0.0026]], "relaxed_in": "r²SCAN", "starting_structure": "a calculated one from the Alexandria database"}, "ground_state": {"method": "r²SCAN", "program": "our DFT code", "energy_above_hull_meV_per_atom": 34, "magnetic_order": "ferromagnetic"}, "notes_on_the_results": {"notes": ["By Löwdin's projections, Co1's d orbitals hold 7.74 electrons, and dxy + dx²−y² − (dxz + dyz)/2 − dz² is −0.05, with z along the axis of Vzz; Co2's d orbitals hold 7.75 electrons, and dxy + dx²−y² − (dxz + dyz)/2 − dz² is +0.06, with z along the axis of Vzz. These counts move charge from anions to cations, so they compare only between sites with like neighbours, and to about 0.03 electron. A positive imbalance makes Vzz more positive, but uneven p orbitals, which aren't counted, often outweigh it.", "The gradient at Ni1 and Ni2 is less sure than the known error says. In our repeats of gradients over 0.3 × 10²¹ V/m² that passed our other checks, our DFT code's and VASP's sizes differed by over a quarter at 17 of 48 sites of Ni and 12 of 44 of Ir, against 4% of all others.", "At Ni1 and Ni2, a coarser mesh of k-points may change the gradient by up to a quarter, or by 0.04 × 10²¹ V/m² where it is small.", "Where the asymmetry is near 1, Vzz's sign and axis say little.", "The remaining notes are on the crystal's structure and ground state.", "The crystal lies 34 meV per atom above another structure of this formula, one from our own calculations in space group Pmma."]}, "run_times": {"this_property": ["Our DFT code, r²SCAN single point with electric field gradients, 2 runs (6 atoms, spin-polarised): 2.6 min (3,150 k-points) and 5.5 min (6,137 k-points) on 16 vCPUs (AMD EPYC).", "Our DFT code, r²SCAN single point (6 atoms, 1,344 k-points, spin-polarised): 2.0 min on 16 vCPUs (AMD EPYC).", "Together these used 2.7 vCPU-hours."]}}